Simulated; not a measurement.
{"formula": "ZnZr(SO4)3", "space_group": "R3c", "property": "dielectric response", "method": {"name": "r²SCAN perturbation theory, at 0 K", "program": "dft"}, "notes": ["The indices and the reflectance, at normal incidence, hold well below the gap and above the vibrations, and the polarisability is by Clausius and Mossotti's relation. A single permittivity is a mean over directions, and the single index and the reflectance follow from the mean electronic permittivity. The principal indices are listed lowest first, and the birefringence is their spread.", "Tensors have x along a and y in the plane of a and b, and a Born tensor is that of the atom at its site's listed position, with a row for each direction of the field. An element's sites are numbered in the structure's order.", "The listed frequencies are harmonic, at Γ and transverse, with each degenerate set given once, and a negative one is imaginary. Stability away from Γ wasn't calculated.", "The remaining notes are on the crystal's structure and ground state.", "The gap in r²SCAN is typically 20 to 30% too narrow, by our tests."], "values": {"static_permittivity": null, "electronic_permittivity": 2.66, "ionic_permittivity": null, "refractive_index": 1.63, "principal_refractive_indices": [1.615, 1.638, 1.638], "birefringence": 0.023, "reflectance_below_the_gap": 0.057, "electronic_polarisability_Å3_per_formula_unit": 21.2, "static_permittivity_tensor": null, "electronic_permittivity_tensor": [[2.68, 0, 0], [0, 2.68, 0], [0, 0, 2.61]], "born_charges_e": [{"site": "Zn", "mean": 2.7, "tensor": [[2.74, -0.14, 0], [0.14, 2.74, 0], [0, 0, 2.63]]}, {"site": "Zr", "mean": 5.86, "tensor": [[5.9, -0.03, 0], [0.03, 5.9, 0], [0, 0, 5.77]]}, {"site": "S", "mean": 4.21, "tensor": [[4.56, -0.42, 0.62], [-0.39, 4.06, -0.45], [1.2, -0.09, 4.01]]}, {"site": "O1", "mean": -2.13, "tensor": [[-1.35, 0.99, 0.4], [1.16, -3.54, -1.1], [0.66, -1.4, -1.49]]}, {"site": "O2", "mean": -1.44, "tensor": [[-1.25, 0.41, 0.41], [0.35, -1.35, -0.53], [0.26, -0.54, -1.73]]}, {"site": "O3", "mean": -2.0, "tensor": [[-1.34, -0.62, -0.77], [-0.82, -2.17, -1.52], [-0.78, -1.31, -2.49]]}, {"site": "O4", "mean": -1.5, "tensor": [[-1.16, -0.51, -0.26], [-0.49, -2.24, -0.39], [-0.39, -0.56, -1.1]]}], "infrared_active_frequencies_cm-1": [-24, 68, 83, 90, 101, 106, 118, 125, 129, 135, 148, 157, 176, 180, 184, 187, 248, 249, 252, 276, 283, 296, 412, 429, 434, 438, 441, 447, 569, 578, 582, 607, 620, 622, 648, 649, 662, 950, 955, 959, 1017, 1036, 1085, 1155, 1173, 1241, 1246, 1273, 1285], "permittivity_that_each_adds": null, "other_optical_frequencies_cm-1": [-53, 115, 121, 169, 175, 241, 267, 317, 438, 443, 590, 618, 668, 1029, 1180, 1195, 1361], "highest_polar_longitudinal_frequency_cm-1": 1324}, "structure": {"cell": {"a": 8.74, "c": 22.583}, "sites": [["Zn", "6a", 0, 0, 0.0005], ["Zr", "6a", 0, 0, 0.2105], ["S", "18b", 0.0121, 0.2945, 0.1021], ["O", "18b", 0.0285, 0.2083, 0.7615], ["O", "18b", 0.0384, 0.2132, 0.0501], ["O", "18b", 0.1534, 0.4644, 0.8222], ["O", "18b", 0.1598, 0.4693, 0.112]], "relaxed_in": "r²SCAN", "starting_structure": "a calculated one from the Materials Project"}, "ground_state": {"method": "r²SCAN", "program": "dft", "energy_above_hull_meV_per_atom": 0, "magnetic_order": "none"}, "notes_on_the_results": {"notes": ["The static permittivity is too unsure to count as a result. A vibration at Γ is imaginary, at 53i cm⁻¹, so in r²SCAN the crystal would distort, unless zero-point motion or heat holds it. The ions' response holds only at a minimum. Moving the atoms along the vibration at 53i cm⁻¹ would lower the space group to R3. From the electrons and the real vibrations alone, the static permittivity would be 8.01 in the plane of a and b and 7.81 along c, with a mean of 7.95.", "The lowest optical vibration's kinetic energy is 99% O, and the highest one's 58% O and 42% S.", "By site, the lowest vibration's kinetic energy is 36% O4, 30% O1, 19% O2 and 13% O3."], "on_the_method": {"known_error": "In our tests against measurements, in r²SCAN, electronic permittivities under 5, in transition metals' compounds, were typically 10% off (4 crystals)."}}, "run_times": {"this_property": ["r²SCAN DFPT Γ-point phonons, permittivity and Born charges with their ground state (34 atoms, 25 k-points, further k-points of its own for the field's response): 2.7 min on 16 vCPUs (Intel Xeon)."]}}